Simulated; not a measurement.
{"formula": "Co4Ir3", "space_group": "Immm", "property": "Mössbauer parameters", "of": {"nucleus": "193Ir"}, "method": {"name": "r²SCAN", "program": "dft", "known_error": "These runs use the DFT code's usual PAW data, as the ground state did."}, "notes": ["The hyperfine field rests on the calculated magnetic order, leaves out its orbital and dipolar parts, which can be as large, and isn't given as a value. It has hardly been tested at this nucleus, and may be several times off.", "Spin–orbit coupling is left out, which can move the gradients at and beside Ir. In our tests it moved some heavy elements' by next to nothing, and Bi's in Bi₂Se₃ by over half.", "The gradients are those of the magnetic state, whose order, uneven filling of the orbitals or slight distortion can give a site a gradient or an asymmetry that the structure's symmetry forbids.", "Where the asymmetry is near 1, the signs and Vzz's axis say little.", "The remaining notes are on the crystal's structure and ground state.", "r²SCAN puts the magnetic metals Cr, Fe and Co too low in energy beside many of their compounds, so one that has been made can seem unstable, most of all where that element is among its competing phases.", "r²SCAN can give a metal moments that are too large, or that the real one lacks, and can choose the wrong order."], "values": {"sites": {"Ir1": {"isomer_shift_mm_per_s": 0.63, "quadrupole_splitting_mm_per_s": 1.91, "Vzz_1e21_V_per_m2": 10.9, "asymmetry": 0.94, "Vzz_axis": "along b", "contact_hyperfine_field_T": null}, "Ir2": {"isomer_shift_mm_per_s": 0.62, "quadrupole_splitting_mm_per_s": -0.96, "Vzz_1e21_V_per_m2": -6.01, "asymmetry": 0.5, "Vzz_axis": "along a (towards a neighbouring Ir)", "contact_hyperfine_field_T": null}}, "mean_isomer_shift_mm_per_s": 0.62}, "structure": {"cell": {"a": 2.655, "b": 3.606, "c": 18.316}, "sites": [["Co", "4i", 0, 0, 0.2854], ["Co", "4i", 0, 0, 0.4276], ["Ir", "2a", 0, 0, 0], ["Ir", "4i", 0, 0, 0.1454]], "relaxed_in": "r²SCAN", "starting_structure": "a calculated one from the Alexandria database"}, "ground_state": {"method": "r²SCAN", "program": "dft", "energy_above_hull_meV_per_atom": 78, "magnetic_order": "antiferromagnetic"}, "notes_on_the_results": {"notes": ["The parameters are for atoms at rest. Velocities are for the γ ray of 73 keV. The splitting has the sign of eQVzz, for the ground level's tabulated quadrupole moment Q of +751 mb (Stone, IAEA, INDC(NDS)-0833, 2021). A site's number counts its element's sites in the structure's order.", "At Ir1 the calculation gives a contact hyperfine field of zero.", "At Ir2 the calculation gives a contact hyperfine field of size 68.0 T.", "By Löwdin's projections in the DFT code, Ir1's d orbitals hold 8.01 electrons, and dxy + dx²−y² − (dxz + dyz)/2 − dz² is −0.09, with z along the axis of Vzz; Ir2's d orbitals hold 8.07 electrons, and dxy + dx²−y² − (dxz + dyz)/2 − dz² is +0.08, with z along the axis of Vzz. These counts move charge from anions to cations, so they compare only between sites with like neighbours, and to about 0.03 electron. A positive imbalance makes Vzz more positive, but uneven p orbitals, which aren't counted, often outweigh it.", "The isomer shift is against Ir metal, from the density at the nucleus by a straight line that is fitted to the measured shifts of 7 sites. So few sites make the known error itself unsure, and five of them are complex ions, which we calculated in salts of our own choice."]}, "run_times": {"this_property": ["r²SCAN single point with electric field gradients (14 atoms, 1,080 k-points, spin-polarised): 4.8 min on 16 vCPUs (Intel Xeon).", "r²SCAN single point with electric field gradients on a coarser k-mesh as a check (14 atoms, 480 k-points, spin-polarised): 1.9 min on 16 vCPUs (Intel Xeon).", "r²SCAN single point (14 atoms, 576 k-points, spin-polarised): 2.1 min on 16 vCPUs (AMD EPYC).", "Together these used 2.3 vCPU-hours."]}}